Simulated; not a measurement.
{"formula": "Cs3Sr2UTe6", "space_group": "C2/m", "property": "band gap", "method": {"name": "HSE06, without phonons or spin–orbit coupling", "program": "dft", "known_error": "We have no test on such magnets, and in our tests on four magnetic dioxides of actinides HSE06 missed the measured gap by 0.3 eV on average."}, "notes": ["Whether the gap is direct is judged in the zone of the magnetic cell, which is twice as large as the crystal's primitive cell and folds its bands.", "Spin–orbit coupling, which is left out, splits a partly filled f shell, and may change this gap markedly.", "The remaining notes are on the crystal's structure and ground state.", "A partly filled 5f shell has several states in r²SCAN, and a calculation can end in one that is up to 0.1 eV per atom above the lowest, with another gap and another ranking of the magnetic orders.", "The ground state's moments on uranium are the spins alone, without the orbital moments that spin–orbit coupling brings. The real moments on uranium, and their order, may be quite different, or they may vanish.", "r²SCAN+rVV10 can choose the wrong magnetic order, or give one to a crystal that really has none."], "structure": {"cell": {"a": 8.166, "b": 14.097, "c": 9.206, "beta": 107.03}, "sites": [["Cs", "2a", 0, 0, 0], ["Cs", "4g", 0, 0.3224, 0], ["Sr", "4h", 0, 0.1651, 0.5], ["U", "2d", 0, 0.5, 0.5], ["Te", "4i", 0.2643, 0, 0.7006], ["Te", "8j", 0.2169, 0.3475, 0.6948]], "relaxed_in": "r²SCAN+rVV10", "starting_structure": "a calculated one from the Alexandria database"}, "values": {"band_gap_eV": 1.54, "gap_type": "indirect, but nearly direct", "least_direct_gap_eV": 1.56, "band_gap_with_spin_orbit_eV": null}, "ground_state": {"method": "r²SCAN+rVV10", "program": "dft", "energy_above_hull_meV_per_atom": 6, "band_gap_eV": 1.05, "band_gap_with_spin_orbit_eV": 1.01, "magnetic_order": "antiferromagnetic"}, "notes_on_the_results": {"notes": ["HSE06 with spin–orbit coupling isn't set up here for magnets. The change that the coupling makes in r²SCAN+rVV10 would leave a gap of 1.50 eV, but what it does to this partly filled shell there needn't hold in HSE06."]}, "run_times": {"this_property": ["HSE06 single point with band energies (24 atoms, 6 k-points, bands at 8 k-points, spin-polarised): 24 min on 32 vCPUs (Intel Xeon).", "PBEsol+U single point, 2 runs (24 atoms, 4 k-points, spin-polarised): 34 to 96 s each on 4 vCPUs (Intel Xeon).", "PBEsol+U search for the lowest filling of the orbitals (24 atoms, 4 k-points, spin-polarised, light settings): 4.6 min on 4 vCPUs (Intel Xeon).", "HSE06 single point with band energies, with its SCF unconverged, 2 runs (24 atoms, 6 k-points, bands at 8 k-points, spin-polarised): 4.9 to 12 min each on 32 vCPUs (Intel Xeon).", "Together these used 22 vCPU-hours."]}}